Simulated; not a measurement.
{"fragment": "CF2CCHC(CF2)O", "formula": "C5HOF4", "face": "θ-CuAl₂(001)", "about": "Part of a network of reactions for the thermal atomic layer deposition of CuAl2 on itself. The slab was cut from the crystal at rev-vdW-DF2's lattice (a = 6.044, c = 4.870 Å), and is 7.1 Å thick, with its lowest 55% of atoms held and Al outermost. In rev-vdW-DF2 it had the lowest surface energy of 29 endings of 9 low-index faces that aren't polar, each in its smallest cell, at chemical potentials midway between those of the film's equilibria with its two neighbouring solids. In rev-vdW-DF2's tests of this slab with Cl, CO and an adatom, a finer k-mesh than the energies' moved an energy of adsorption by up to 0.07 eV (5.8%), a wider cell (where the site was the same) by 0.02 eV (1.8%), and more held layers by 0.10 eV (8.0%), where the percentages are of those energies' mean size. The film is taken to be this form of the crystal, though it may grow in another, or be amorphous.", "method": "Plane-wave PAW DFT. rev-vdW-DF2 made the structures and vibrations, from starts that learned potentials proposed, and r²SCAN+rVV10, optB88-vdW and RPBE are single points on those structures. optB88-vdW is close kin to rev-vdW-DF2, so their agreement shows little, and RPBE has no dispersion, so it binds large fragments too weakly. A star marks what is adsorbed. Each fragment is alone in its cell on a clean face, where a film that grows is crowded and rough. Energies are electronic, with no zero-point energy unless they say so. The slab is Al80Cu30, with its lowest 60 atoms held, in a cell of 1.83 nm² by 25 Å, with a dipole correction. Its k-mesh is 2×2 shifted for structures and 3×3 for energies, which are extrapolated from a Gaussian smearing of 0.2 eV. Each energy had a search for lower electronic states. rev-vdW-DF2's also tested for a magnet, and the other methods have spin only where it found one. Free molecules and solids were relaxed in rev-vdW-DF2 too, in cells and meshes of their own, and each method has one cutoff for them and the slab. Atoms count as bonded within 1.22 times the sum of their covalent radii plus 0.1 Å, and hollows of different stacking aren't told apart. Wavenumbers are with the slab held still, so by the reduced mass the stretch of a bond to one of its atoms is too low, by up to about half where that atom is much the lighter.", "search": "The learned potential PET-MAD relaxed 112 starts, which were made by docking it at random sites. It then tried 96 changes to the lowest. Another learned potential relaxed 144 more starts. DFT relaxed 4 of the proposed structures.", "known_errors": ["Against 9 binding energies of H, O and small molecules on Ru, Rh and Ir, derived from measurements, the mean absolute error was 0.33 eV (29% of the mean size) in rev-vdW-DF2, 0.49 (43%) in r²SCAN+rVV10, 0.33 (29%) in optB88-vdW and 0.29 (25%) in RPBE. In rev-vdW-DF2, all of them were too strong. RPBE's error is mostly that of NH₃ and two alkanes, which it binds too weakly or not at all. In rev-vdW-DF2, 7 differences between them of over 0.2 eV (0.61 on average) were 25% off, and 100% had the right sign. So rev-vdW-DF2 missed our pass mark (0.2 eV and 25%, with differences under 50% off and 85% right in sign). Trends between faces are barely tested. No measured case had a halogen, a precursor or a large ligand, or was on Mo or a compound.", "A random 75 early fragments were searched again, about three times as hard and from another seed. In rev-vdW-DF2 that found a state over 0.1 eV lower (3% of a mean formation energy) in 6 of them, by at most 0.8 eV. The larger ones among them had had about 50 to 65 starts on PET-MAD, where later ones have 112."], "first_starts_that_became_something_else_on_PET-MAD": {"CFCCHC(CF2)O* + F*": 29, "CFCCHC(CF)O* + 2 F*": 12, "CCCHC(CF2)O* + 2 F*": 9, "CF2CCHC(CF)O* + F*": 8, "others": 16}, "formation_energy_eV": {"reaction": "H2O(g) + 5 CH4(g) + 4 HF(g) → CF2CCHC(CF2)O* + 12.5 H2(g)", "rev-vdW-DF2": 7.35, "r²SCAN+rVV10": 8.37, "optB88-vdW": 6.91, "RPBE": 9.69, "range": "2.78 eV, 34% of their mean size (1.46 eV without RPBE)", "signs": "agree"}, "in_rev-vdW-DF2": {"bonded": "O to 2 Al; C to 1 Al (×3); C to 2 Al", "bonds_to_the_slab_Å": {"O1–Al(s)": [2.03, 2.04], "C3–Al(s)": [2.37], "C5–Al(s)": [2.0, 2.0], "C6–Al(s)": [2.11], "C9–Al(s)": [2.19]}, "own_bonds_Å": {"O1–C2": 1.34, "C2–C3": 1.41, "C3–C5": 1.52, "C5–C6": 1.51, "C6–F7": 1.42, "C6–F8": 1.41, "C2–C9": 1.49, "C9–F10": 1.39, "C9–F11": 1.38}, "bader_charge_e": -3.77, "bader_charges_e": {"O1": -1.38, "C2": 0.55, "C3": -0.3, "C5": -1.21, "C6": 0.45, "F7": -0.64, "F8": -0.64, "C9": 0.62, "F10": -0.64, "F11": -0.65}, "work_function_eV": {"clean": 4.06, "with_it": 4.78}, "largest_move_of_a_slab_atom_Å": 0.63, "poses_and_their_eV_above_it_on_the_structures_mesh": [["O to 2 Al; C to 1 Al (×3); C to 2 Al", 0.0], ["O to 2 Al; C to 1 Al (×3); C to 2 Al", 0.03], ["O to 1 Al; C to 1 Al (×3)", 0.18]], "structure_Å": "O1 0.00 0.00 1.62; C2 1.16 0.42 2.14; C3 2.28 -0.42 2.05; H4 3.14 -0.17 2.70; C5 2.13 -1.76 1.37; C6 1.76 -3.06 2.04; F7 0.65 -2.88 2.92; F8 2.78 -3.52 2.91; C9 1.20 1.89 2.40; F10 0.10 2.30 3.14; F11 2.32 2.25 3.13; Al(s) 0.54 -1.36 0.21; Al(s) -1.25 0.85 0.24; Al(s) 3.06 0.74 0.14; Al(s) 3.49 -2.29 0.00; Al(s) 1.31 -4.40 0.48; Al(s) 1.08 2.84 0.43"}, "doubts": ["Some of these results are doubtful; see the notes after them."], "notes_on_the_results": {"doubts": ["In DFT 1 of its 4 starts didn't stay whole, and the lowest of those became CFCCHC(CF2)O* + F*, so this minimum may be a high and short-lived one, whose energy is no guide to how strongly the face binds it."]}, "run_times": ["a search for a fragment's poses with the learned potential PET-MAD (121 atoms): 1,446 s on 16 vCPUs (AMD EPYC).", "relaxations with a learned potential, and not DFT (121 atoms): 55 s on one shared H100.", "rev-vdW-DF2 relaxation of a slab, 5 runs (110 to 121 atoms): 31 to 375 s each on 16 vCPUs (AMD EPYC).", "rev-vdW-DF2 single point on a slab, with a search for lower electronic states, 3 runs (110 to 121 atoms): 31 to 319 s each on 16 vCPUs (AMD EPYC).", "r²SCAN+rVV10 single point on a slab, with a search for lower electronic states, 2 runs (110 to 121 atoms): 165 to 261 s each on 16 vCPUs (AMD EPYC).", "optB88-vdW single point on a slab, with a search for lower electronic states, 2 runs (110 to 121 atoms): 66 to 140 s each on 16 vCPUs (AMD EPYC).", "RPBE single point on a slab, with a search for lower electronic states, 2 runs (110 to 121 atoms): 41 to 87 s each on 16 vCPUs (AMD EPYC).", "rev-vdW-DF2 force constants of an adsorbate by finite differences in the DFT code, 2 runs (121 atoms): 721 to 981 s each on 16 vCPUs (AMD EPYC)."]}